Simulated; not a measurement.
{"material": "amorphous SiO₂/largely crystalline HfO₂ with an oxide layer of 50% Po and 50% Th", "family": "dipole layers between amorphous silica and largely crystalline hafnia", "design": {"dopant": "Th", "codopant": "Po", "share": 50}, "added_cations_1e14_per_cm2": {"Po": 3.63, "Th": 3.63}, "method": "Learned potentials made this structure. NEP89 quenched the two films, and PET-MAD relaxed them, and then, with every mass set to 25 u, melted the middle of the stack at 5000 K, held it at 3200 K for 4.5 ps, cooled it to 1400 K in 9 ps and then to 100 K, and relaxed it. r²SCAN at 500 eV (PAW, Γ point, dipole correction) then relaxed it for up to 12 steps, towards 0.12 eV/Å. Atoms tagged 0 stayed where the potentials put them, and those tagged 2 moved as one body. The undoped stacks' and crystalline oxides' values were calculated beforehand in the DFT code, with the same PAW files. A threshold shift is the vacuum step of a blank, which is the same stack with a layer of HfO₂, less this stack's.", "check_against_measurements": "This method missed its check: for six elements, differences between mean shifts were 0.32 V off, where 0.25 was allowed and predicting no change gives 0.44. That supports a large change's direction, and not its size. The other quantities are unchecked. No measured shift was compared for Po. No measured shift was compared for Th.", "limits": "There is no silicon channel, gate metal or fixed charge, and the layer was put at the interface by hand. The potentials have no explicit long-range electrostatics. PET-MAD's energies favour large dipoles more than r²SCAN's do, so it probably exaggerates differences between layers. The slab's free faces can set its gap. The melt's height is fixed by an assumed volume for each oxide, which the added thickness mostly repeats.", "note": "This is one small glass. Its step scatters from glass to glass by 0.6 to 1.2 V, depending on the layer, so only the mean of many is a prediction. A state's shares are as the DFT code divides it among the atoms, and another division would give other shares.", "zero_of_the_shifts": "The blank only adds HfO₂ to HfO₂, which should shift nothing, yet its vacuum step lies 0.26 ± 0.05 V from that of the stack with no layer, for an unknown cause. So the zero of these shifts is unsure by about that much, and those from the blank were mostly more negative than the measured ones.", "threshold_shift_of_all_cells_V": {"mean": -0.834, "standard_error": 0.07, "cells": 127, "mean_from_the_stack_with_no_layer": -0.569}, "r2SCAN": {"vacuum_step_hafnia_less_silica_eV": -1.139, "slab_gap_eV": 2.3, "highest_filled_state_shares": {"O": 0.94, "Si": 0.01, "Hf": 0.03, "Th": 0.03, "Po": 0.0}, "lowest_empty_state_shares": {"O": 0.46, "Si": 0.03, "Hf": 0.0, "Th": 0.0, "Po": 0.51}, "threshold_shift_V": -0.805, "largest_force_left_eV_per_angstrom": 0.095, "dopants": {"Po": {"effective_coordination_number": 4.47, "oxygen_bond_angstrom": 2.14, "share_of_its_oxygens_on_Si": 0.63, "share_of_its_oxygens_on_Hf": 0.32}, "Th": {"effective_coordination_number": 5.79, "oxygen_bond_angstrom": 2.337, "share_of_its_oxygens_on_Si": 0.41, "share_of_its_oxygens_on_Hf": 0.59}}, "Si_O_Si_bridges": 37, "oxygens_on_one_Si": 22, "O_O_bonds": 0}, "structure_from_the_learned_potentials": {"cell_angstrom": [10.5, 10.5, 30.0], "elements": "O O O O O Si Si O Si Si Si Si O O O O O O Si O O O Si O Si Si O Si Si O O O O O O Si O O O O Si O O O O Si Si Si O O O Si Si Si O O O O O O O Si O O O Si O O Si Si O O Hf Hf O Hf Hf O Hf O O O O O Hf O O O O Hf O O Hf Hf Hf Hf Hf O Hf O O Hf Hf O O O O O O O O Hf O O Hf O Hf O O O O O Hf O O Hf O O O O O Hf O O O O Hf O Hf O O O Hf O Th O Po O O O O Th O O O O Po O O Po Th O O O O Po Th O", "tags": "111000101010110100111100010011000101110011101011010100111101110001110000212121122211121111122121111122212111222222222221211111122122211121121222111111111111111111111111", "positions_angstrom": [[7.282, 0.658, 9.87], [0.815, 8.294, 9.108], [7.044, 2.144, 14.61], [3.056, 2.138, 5.437], [9.836, 2.84, 7.73], [6.588, 8.017, 8.687], [8.11, 2.246, 13.432], [6.633, 6.939, 7.483], [3.992, 1.871, 12.247], [5.746, 5.693, 6.995], [2.366, 5.181, 14.855], [9.728, 3.36, 6.176], [9.326, 9.626, 10.614], [1.09, 4.219, 14.414], [7.892, 8.933, 8.532], [2.801, 7.594, 10.671], [4.562, 0.267, 6.605], [6.863, 2.815, 7.67], [6.871, 6.529, 11.566], [2.461, 4.641, 10.04], [9.611, 0.878, 16.872], [6.55, 7.306, 10.136], [1.737, 2.535, 6.271], [1.404, 1.349, 7.347], [3.181, 6.99, 6.85], [2.176, 8.891, 9.845], [0.522, 5.616, 8.679], [4.098, 9.515, 7.471], [1.686, 3.24, 10.59], [3.355, 10.079, 15.586], [2.936, 9.624, 8.623], [5.341, 8.984, 8.36], [10.031, 4.957, 6.301], [2.935, 2.364, 11.117], [1.696, 6.51, 6.449], [2.24, 6.272, 9.824], [1.159, 0.977, 15.121], [1.819, 9.997, 10.949], [3.284, 7.019, 8.485], [5.412, 4.876, 8.356], [2.779, 0.882, 14.852], [0.782, 2.13, 9.682], [5.676, 5.447, 11.929], [1.871, 3.975, 7.039], [3.151, 0.924, 13.261], [6.883, 3.196, 6.075], [4.161, 8.881, 16.381], [0.295, 7.128, 15.615], [3.531, 8.483, 6.348], [9.614, 6.529, 14.658], [0.426, 2.668, 5.315], [5.081, 4.701, 13.281], [5.512, 3.273, 8.47], [0.095, 1.511, 8.303], [0.75, 6.342, 10.96], [0.367, 1.834, 18.912], [4.9, 7.877, 15.355], [5.325, 4.738, 17.162], [6.562, 4.777, 5.946], [7.531, 2.266, 11.91], [5.198, 0.965, 11.601], [8.471, 10.213, 9.338], [9.449, 0.382, 8.205], [4.343, 6.039, 6.27], [8.344, 2.953, 5.468], [6.459, 1.66, 10.858], [5.76, 2.832, 9.984], [8.404, 5.895, 11.301], [0.892, 5.282, 7.141], [4.426, 1.811, 6.228], [4.299, 2.592, 7.651], [5.72, 2.302, 5.38], [7.424, 1.909, 24.255], [0.416, 3.253, 20.515], [2.172, 0.765, 24.674], [0.384, 8.435, 20.583], [3.924, 1.915, 24.254], [4.372, 6.846, 19.528], [9.22, 0.511, 19.109], [2.168, 6.019, 24.682], [0.421, 3.168, 22.676], [9.172, 8.458, 24.624], [5.651, 4.365, 20.961], [9.409, 7.266, 20.109], [3.847, 3.05, 20.651], [5.676, 0.765, 24.678], [8.066, 9.248, 15.267], [5.578, 1.949, 17.242], [2.159, 4.332, 21.108], [5.873, 0.417, 18.604], [9.196, 1.802, 20.707], [0.419, 5.694, 22.868], [3.919, 7.169, 24.252], [2.06, 0.482, 19.299], [9.172, 9.826, 23.145], [5.677, 5.35, 19.117], [7.591, 8.342, 20.462], [0.676, 4.447, 18.842], [7.485, 2.897, 20.469], [7.001, 6.77, 19.449], [9.169, 6.017, 24.685], [0.421, 1.912, 24.255], [5.673, 9.83, 23.149], [5.725, 9.214, 20.974], [5.671, 6.021, 24.681], [2.16, 9.666, 21.059], [5.367, 9.587, 17.223], [1.965, 7.313, 20.139], [7.424, 0.444, 22.857], [5.671, 3.207, 24.629], [9.172, 3.203, 24.637], [2.171, 9.832, 23.146], [2.168, 8.46, 24.618], [0.42, 8.42, 22.665], [7.422, 7.166, 24.254], [0.42, 0.447, 22.859], [9.171, 4.576, 23.162], [7.431, 3.166, 22.676], [5.668, 8.461, 24.624], [3.767, 4.146, 18.961], [3.922, 8.421, 22.666], [7.596, 1.644, 18.786], [9.768, 10.195, 15.171], [1.748, 6.672, 14.998], [9.185, 1.053, 13.585], [3.993, 3.102, 17.088], [0.255, 6.45, 17.138], [7.426, 8.416, 22.668], [3.92, 5.693, 22.869], [2.215, 1.845, 20.707], [3.925, 0.447, 22.862], [5.671, 4.581, 23.16], [2.173, 3.206, 24.629], [7.566, 9.662, 18.96], [9.159, 4.287, 20.986], [7.362, 4.15, 18.86], [0.42, 7.168, 24.251], [2.615, 4.63, 16.394], [3.862, 8.528, 20.498], [9.17, 0.76, 24.675], [9.183, 9.681, 21.013], [7.423, 5.693, 22.868], [2.168, 4.579, 23.158], [3.923, 3.169, 22.672], [7.143, 3.64, 16.237], [0.606, 3.534, 11.756], [0.166, 0.253, 11.914], [3.127, 8.032, 17.331], [0.289, 8.686, 15.895], [5.48, 1.842, 20.232], [9.32, 3.875, 16.927], [2.392, 6.164, 18.302], [2.667, 1.81, 17.887], [6.99, 7.531, 12.798], [6.179, 4.935, 14.458], [0.462, 9.728, 19.019], [9.778, 7.055, 9.803], [8.865, 3.69, 13.78], [4.75, 3.155, 12.889], [10.201, 5.022, 12.983], [7.015, 7.403, 15.022], [7.752, 5.989, 16.773], [0.146, 9.418, 13.316], [3.618, 5.228, 13.846], [3.324, 2.315, 15.386], [9.109, 5.583, 18.336], [0.633, 2.62, 16.724], [3.917, 10.163, 19.279]]}, "structure_after_r2SCAN": {"cell_angstrom": [10.5, 10.5, 30.0], "elements": "O O O O O Si Si O Si Si Si Si O O O O O O Si O O O Si O Si Si O Si Si O O O O O O Si O O O O Si O O O O Si Si Si O O O Si Si Si O O O O O O O Si O O O Si O O Si Si O O Hf Hf O Hf Hf O Hf O O O O O Hf O O O O Hf O O Hf Hf Hf Hf Hf O Hf O O Hf Hf O O O O O O O O Hf O O Hf O Hf O O O O O Hf O O Hf O O O O O Hf O O O O Hf O Hf O O O Hf O Th O Po O O O O Th O O O O Po O O Po Th O O O O Po Th O", "tags": "111000101010110100111100010011000101110011101011010100111101110001110000212121122211121111122121111122212111222222222221211111122122211121121222111111111111111111111111", "positions_angstrom": [[7.26, 0.668, 9.824], [0.839, 8.343, 9.16], [7.144, 2.222, 14.556], [3.056, 2.138, 5.437], [9.836, 2.84, 7.73], [6.588, 8.017, 8.687], [8.183, 2.356, 13.368], [6.633, 6.939, 7.483], [4.037, 1.946, 12.2], [5.746, 5.693, 6.995], [2.469, 5.375, 14.742], [9.728, 3.36, 6.176], [9.33, 9.705, 10.622], [1.2, 4.377, 14.344], [7.892, 8.933, 8.532], [2.891, 7.653, 10.68], [4.562, 0.267, 6.605], [6.863, 2.815, 7.67], [6.973, 6.562, 11.543], [2.517, 4.695, 10.019], [9.688, 1.098, 16.794], [6.593, 7.316, 10.124], [1.737, 2.535, 6.271], [1.404, 1.349, 7.347], [3.181, 6.99, 6.85], [2.208, 8.941, 9.886], [0.522, 5.616, 8.679], [4.098, 9.515, 7.471], [1.717, 3.287, 10.564], [3.46, 10.268, 15.565], [2.936, 9.624, 8.623], [5.341, 8.984, 8.36], [10.031, 4.957, 6.301], [2.98, 2.409, 11.054], [1.696, 6.51, 6.449], [2.343, 6.329, 9.855], [1.236, 1.128, 15.077], [1.863, 10.06, 10.965], [3.284, 7.019, 8.485], [5.412, 4.876, 8.356], [2.846, 1.039, 14.813], [0.794, 2.165, 9.665], [5.787, 5.473, 11.861], [1.871, 3.975, 7.039], [3.174, 1.032, 13.217], [6.883, 3.196, 6.075], [4.258, 9.02, 16.29], [0.386, 7.28, 15.523], [3.531, 8.483, 6.348], [9.692, 6.66, 14.578], [0.426, 2.668, 5.315], [5.17, 4.771, 13.22], [5.512, 3.273, 8.47], [0.095, 1.511, 8.303], [0.825, 6.397, 10.94], [0.501, 2.051, 18.795], [4.969, 8.042, 15.218], [5.516, 4.899, 17.025], [6.562, 4.777, 5.946], [7.605, 2.287, 11.843], [5.233, 0.996, 11.596], [8.464, 10.221, 9.336], [9.449, 0.382, 8.205], [4.343, 6.039, 6.27], [8.344, 2.953, 5.468], [6.489, 1.68, 10.841], [5.775, 2.854, 9.982], [8.51, 5.949, 11.239], [0.892, 5.282, 7.141], [4.426, 1.811, 6.228], [4.299, 2.592, 7.651], [5.72, 2.302, 5.38], [7.572, 2.181, 24.086], [0.556, 3.484, 20.367], [2.32, 1.038, 24.505], [0.557, 8.707, 20.411], [4.072, 2.188, 24.086], [4.56, 7.098, 19.361], [9.342, 0.747, 18.933], [2.317, 6.292, 24.513], [0.569, 3.441, 22.507], [9.32, 8.731, 24.455], [5.785, 4.611, 20.8], [9.626, 7.567, 19.722], [3.99, 3.295, 20.497], [5.824, 1.038, 24.509], [8.131, 9.474, 15.174], [5.679, 2.114, 17.104], [2.308, 4.614, 20.926], [5.992, 0.584, 18.455], [9.312, 2.047, 20.554], [0.567, 5.967, 22.699], [4.067, 7.442, 24.083], [2.197, 0.747, 19.176], [9.32, 10.099, 22.976], [5.836, 5.586, 18.961], [7.742, 8.596, 20.296], [0.813, 4.626, 18.688], [7.593, 3.106, 20.321], [7.243, 6.91, 19.416], [9.317, 6.29, 24.516], [0.569, 2.184, 24.086], [5.821, 10.102, 22.98], [5.889, 9.478, 20.761], [5.819, 6.294, 24.512], [2.299, 9.941, 20.893], [5.502, 9.688, 17.123], [2.156, 7.571, 20.074], [7.572, 0.716, 22.688], [5.819, 3.48, 24.46], [9.32, 3.476, 24.468], [2.319, 10.105, 22.977], [2.316, 8.733, 24.449], [0.569, 8.693, 22.496], [7.57, 7.438, 24.085], [0.569, 0.72, 22.69], [9.319, 4.848, 22.994], [7.579, 3.439, 22.507], [5.816, 8.734, 24.455], [3.938, 4.396, 18.808], [4.07, 8.694, 22.497], [7.695, 1.847, 18.644], [9.841, 10.369, 15.135], [1.803, 6.848, 14.787], [9.334, 1.234, 13.518], [4.142, 3.322, 16.948], [0.404, 6.599, 17.026], [7.574, 8.688, 22.499], [4.068, 5.966, 22.7], [2.36, 2.1, 20.595], [4.073, 0.72, 22.693], [5.82, 4.854, 22.991], [2.321, 3.479, 24.46], [7.718, 9.856, 18.765], [9.317, 4.568, 20.796], [7.513, 4.353, 18.724], [0.568, 7.44, 24.082], [2.773, 4.875, 16.278], [4.006, 8.764, 20.328], [9.318, 1.033, 24.506], [9.324, 9.897, 20.847], [7.571, 5.966, 22.699], [2.317, 4.852, 22.989], [4.071, 3.441, 22.504], [7.317, 3.768, 16.171], [0.652, 3.626, 11.718], [0.198, 0.322, 11.884], [3.217, 8.163, 17.217], [0.338, 8.838, 15.817], [5.61, 2.07, 20.098], [9.455, 4.076, 16.762], [2.478, 6.312, 18.27], [2.809, 2.118, 17.825], [7.118, 7.568, 12.758], [6.254, 5.003, 14.393], [0.619, 9.983, 18.858], [9.858, 7.04, 9.762], [8.888, 3.839, 13.662], [4.805, 3.23, 12.824], [10.278, 5.145, 12.965], [7.106, 7.59, 14.991], [7.854, 6.258, 16.767], [0.165, 9.498, 13.268], [3.703, 5.361, 13.709], [3.368, 2.499, 15.303], [9.2, 5.828, 18.306], [0.76, 2.878, 16.632], [4.041, 10.404, 19.111]]}, "run_times": ["melt and quench of 2 cells with the learned potential PET-MAD, 64 runs (168 atoms): 4,283 to 6,099 s each on 4 vCPUs (AMD EPYC).", "r²SCAN relaxation, 128 runs (168 atoms): 510 to 3,477 s each on 16 vCPUs (AMD EPYC, Intel Xeon).", "HSE06 single point, 4 runs (168 atoms): 760 to 1,526 s each on 16 vCPUs (AMD EPYC, Intel Xeon)."]}